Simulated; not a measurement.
{"step": "cyclo[CCCH(O)CHCH]* → cyclo[CCCCH(O)CH]* + H*", "face": "Ru(10-15)", "about": "Part of a network of reactions for the thermal atomic layer deposition of Ru on itself. The slab was cut from the crystal at rev-vdW-DF2's lattice (a = 2.711, c = 4.276 Å), and is 7.2 Å thick, with its lowest 50% of atoms held. It has narrow (0001) terraces, between steps of both close-packed sorts. In rev-vdW-DF2's tests of this slab with Cl, CO and an adatom, a finer k-mesh than the energies' moved an energy of adsorption by up to 0.01 eV (0.6%), a wider cell (where the site was the same) by 0.01 eV (0.6%), and more held layers by 0.13 eV (7.0%), where the percentages are of those energies' mean size.", "method": "Plane-wave PAW DFT in our DFT code. rev-vdW-DF2 made the structures and vibrations, from starts that learned potentials proposed, and r²SCAN+rVV10, optB88-vdW and RPBE are single points on those structures. optB88-vdW is close kin to rev-vdW-DF2, so their agreement shows little, and RPBE has no dispersion, so it binds large fragments too weakly. A star marks what is adsorbed. Each fragment is alone in its cell on a clean face, where a film that grows is crowded and rough. Energies are electronic, with no zero-point energy unless they say so. The slab is Ru80, with its lowest 40 atoms held, in a cell of 1.35 nm² by 22.5 Å, with a dipole correction. Its k-mesh is 2×2 shifted for structures and 3×3 for energies, which are extrapolated from a Gaussian smearing of 0.2 eV. Each energy had a search for lower electronic states. rev-vdW-DF2's also tested for a magnet, and the other methods have spin only where it found one. Wavenumbers are with the slab held still, so by the reduced mass the stretch of a bond to one of its atoms is too low, by up to about half where that atom is much the lighter. Reactants and products are each at their lowest found, and apart, from runs that aren't among those timed here. Atoms count as bonded within 1.22 times the sum of their covalent radii plus 0.1 Å, and hollows of different stacking aren't told apart.", "search": "The learned potential PET-MAD began 18 scans and 40 guesses with the bonds half made, and refined the lowest, which it also tried at 24 other places. Another learned potential climbed from 32 copies of the lowest tops. DFT tried 2 of the lowest paths, and a lower one may exist. Moves between sites and conformers are taken to be faster than the step. One calculator jumped between all these structures, which is the likely cause of any warning on its trajectory's energy.", "known_errors": ["Against 15 barriers of small molecules on Ru, Rh, Ir and NiAl, derived from measurements (three are those of functionals that match molecular beams, one of them RPBE), the mean absolute error was 0.41 eV (46% of the mean size) in rev-vdW-DF2, 0.50 (55%) in r²SCAN+rVV10, 0.35 (39%) in optB88-vdW and 0.16 (18%) in RPBE. On average rev-vdW-DF2 put the 7 from the gas 0.56 eV (77%) too low, the 5 splittings on the surface 0.29 eV (31%) too low and the 3 recombinations 0.28 eV (22%) too high. In rev-vdW-DF2, 29 differences between them of over 0.2 eV (0.87 on average) were 58% off, and 86% had the right sign. So rev-vdW-DF2 missed our pass mark (0.2 eV and 25%, with differences under 50% off and 85% right in sign). RPBE met it. Trends between faces are barely tested. No measured case had a halogen, a precursor or a large ligand, or was on Mo or a silicide.", "A random 162 steps were searched again on PET-MAD alone, about three times as hard and from another seed. In rev-vdW-DF2 its top was over 0.1 eV lower (about 14% of a typical barrier) in 24, and that much higher in 11. Only 10 of the lower ones were converged saddles that lead to the products, and those were at most 0.5 eV lower.", "As a test of the program alone, VASP made r²SCAN+rVV10 single points on the same structures for 1099 steps of smaller fragments without spin. Its barriers differed from our DFT code's by a mean 0.004 eV (0.6% of their mean size), and by at most 0.03."], "outcome": "The top is a saddle that was converged on DFT's forces, with a negative curvature along its mode. DFT relaxations from its two sides gave the structures before and after it. Those could stop at 0.05 eV/Å, so either may be a shelf and no true minimum.", "top_above_the_reactants_eV": {"rev-vdW-DF2": 0.75, "r²SCAN+rVV10": 0.77, "optB88-vdW": 0.85, "RPBE": 0.82, "range": "0.10 eV, 13% of their mean size (0.10 eV without RPBE)"}, "reaction_energy_eV": {"rev-vdW-DF2": 0.05, "r²SCAN+rVV10": 0.0, "optB88-vdW": 0.13, "RPBE": 0.1, "range": "0.13 eV, of values near zero (0.13 eV without RPBE)", "signs": "too near zero to tell"}, "rates": {"about": "By transition-state theory, at kT/h over the highest in free energy of the top and the two sides, with no tunnelling, diffusion or count of equivalent paths. Where two fragments meet, a constant is per site, and is to be multiplied by both coverages. The adsorbate's atoms vibrate harmonically on a rigid slab, with imaginary modes and those under 50 cm⁻¹ raised to that, which understates the entropy of what is loosely bound.", "°C": [200, 300, 400], "forward": {"rev-vdW-DF2_zero_point_change_to_the_top_eV": -0.18, "rev-vdW-DF2_prefactor_over_the_top_at_300_°C_per_s": "9.0e+12", "log10_rate_constant_per_s": {"rev-vdW-DF2": [6.8, 7.9, 8.8], "r²SCAN+rVV10": [6.5, 7.7, 8.6], "optB88-vdW": [5.7, 7.1, 8.0], "RPBE": [6.0, 7.3, 8.2], "range": [1.1, 0.8, 0.8], "range_without_RPBE": [1.1, 0.8, 0.8]}}, "backward": {"rev-vdW-DF2_zero_point_change_to_the_top_eV": -0.03, "rev-vdW-DF2_prefactor_over_the_top_at_300_°C_per_s": "8.7e+12", "log10_rate_constant_per_s": {"rev-vdW-DF2": [5.6, 7.0, 7.9], "r²SCAN+rVV10": [4.9, 6.3, 7.4], "optB88-vdW": [5.5, 6.9, 7.8], "RPBE": [5.5, 6.8, 7.8], "range": [0.7, 0.7, 0.5], "range_without_RPBE": [0.7, 0.7, 0.5]}}}, "in_rev-vdW-DF2": {"apart": {"cyclo[CCCH(O)CHCH]*": "O to 2 Ru; C to 2 Ru (×2); C to 1 Ru (×2)", "H*": "H to 2 Ru", "cyclo[CCCCH(O)CH]*": "O to 2 Ru; C to 3 Ru (×2); C to 2 Ru; C to 1 Ru"}, "along_the_path": {"before": {"eV_against_the_top_on_the_structures_mesh": -0.72, "parting_C6–H7_Å": 1.11, "bonded": "O to 2 Ru; C to 3 Ru (×2); C to 2 Ru; C to 1 Ru"}, "top": {"eV_against_the_top_on_the_structures_mesh": 0.0, "parting_C6–H7_Å": 1.69, "bonded": "O to 2 Ru; C to 3 Ru (×2); C to 2 Ru; H to 1 Ru; C to 1 Ru"}, "after": {"eV_against_the_top_on_the_structures_mesh": -0.68, "parting_C6–H7_Å": 2.95, "bonded": "O to 2 Ru; C to 3 Ru (×2); C to 2 Ru; H to 2 Ru; C to 1 Ru"}}, "at_the_top": {"bonds_to_the_slab_Å": {"O1–Ru(s)": [2.06, 2.27], "C4–Ru(s)": [2.07, 2.14, 2.38], "C5–Ru(s)": [2.1, 2.14, 2.26], "C6–Ru(s)": [2.1, 2.18], "H7–Ru(s)": [1.68], "C8–Ru(s)": [2.12]}, "own_bonds_Å": {"O1–C2": 1.47, "C2–H3": 1.1, "C2–C4": 1.54, "C4–C5": 1.48, "C5–C6": 1.48, "C2–C8": 1.54, "C6–C8": 1.46, "C8–H9": 1.09}, "bader_charge_e": -1.56, "bader_charges_e": {"O1": -0.93, "C2": 0.46, "H3": 0.05, "C4": -0.35, "C5": -0.4, "C6": -0.22, "H7": -0.07, "C8": -0.14, "H9": 0.06}, "work_function_eV": {"clean": 4.87, "with_it": 4.69}, "d_band_centre_of_the_bonded_atoms_when_clean_eV": -1.45, "largest_move_of_a_slab_atom_Å": 0.15, "wavenumbers_cm-1": "887i 190 196 284 325 364 400 421 430 489 565 585 715 716 796 812 862 892 958 1009 1113 1142 1219 1250 1714 2927 3062", "structure_Å": "O1 0.00 0.00 0.80; C2 -0.55 1.23 1.39; H3 -1.04 0.91 2.32; C4 -1.54 1.85 0.39; C5 -1.15 3.26 0.13; C6 0.12 3.53 0.85; H7 0.27 5.13 1.37; C8 0.49 2.34 1.60; H9 1.09 2.37 2.52; Ru(s) -0.45 -0.55 -1.36; Ru(s) 1.83 -0.24 -0.12; Ru(s) -0.66 2.10 -1.55; Ru(s) -3.15 3.27 -0.63; Ru(s) -2.81 0.62 -0.69; Ru(s) -1.01 4.86 -1.47; Ru(s) 1.22 5.10 -0.02; Ru(s) 1.70 2.40 -0.14"}}, "run_times": ["a search for a fragment's poses with the learned potential PET-MAD (89 atoms): 741 s on 16 vCPUs (AMD EPYC).", "a search for a step's saddles with the learned potential PET-MAD (89 atoms): 588 s on 16 vCPUs (AMD EPYC).", "rev-vdW-DF2 search for a saddle and its ends in our DFT code, with the learned potential PET-MAD choosing the steps (89 atoms): 755 s on 16 vCPUs (Intel Xeon).", "rev-vdW-DF2 relaxation of a slab in our DFT code (80 atoms): 45 s on 16 vCPUs (AMD EPYC).", "rev-vdW-DF2 single point on a slab in our DFT code, with a search for lower electronic states, 3 runs (80 to 89 atoms): 29 to 456 s each on 16 vCPUs (AMD EPYC).", "r²SCAN+rVV10 single point on a slab in our DFT code, with a search for lower electronic states, 2 runs (80 to 89 atoms): 156 to 316 s each on 16 vCPUs (AMD EPYC, Intel Xeon).", "optB88-vdW single point on a slab in our DFT code, with a search for lower electronic states, 2 runs (80 to 89 atoms): 54 to 59 s each on 16 vCPUs (AMD EPYC).", "RPBE single point on a slab in our DFT code, with a search for lower electronic states, 2 runs (80 to 89 atoms): 37 to 64 s each on 16 vCPUs (AMD EPYC).", "searches for saddles and their ends with a learned potential, and not DFT (89 atoms): 22 s on one shared H100.", "rev-vdW-DF2 force constants of an adsorbate by finite differences in our DFT code, 2 runs (89 atoms): 990 to 3,314 s each on 16 vCPUs (Intel Xeon)."]}